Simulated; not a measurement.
{"formula": "BaZnSnS4", "space_group": "Fdd2", "property": "point defect", "of": {"defect": "La on Ba's site", "site": ["Ba", "8a", 0, 0, 0.0034]}, "method": {"name": "r²SCAN+rVV10 supercell at one k-point, searched from several starting structures in PBEsol, corrected for its size, and set against HSE06's band edges", "program": "VASP 6.6.1, with our DFT code for the band edges and the permittivity, and pydefect 0.10.1 for the correction"}, "notes": ["Charges from +1 to −3 were calculated, in a supercell of 56 atoms whose images lie 12.4 Å apart. There, at one mean-value k-point, away from Γ, VASP relaxed 22 defect structures with PBEsol, and then, with r²SCAN+rVV10, the best at each charge that the defect held. A relaxation stops, often at its first step in the second functional, once it is predicted to gain under 4 meV more in the first or 8 meV in the second, and that gain is counted. One that runs out of steps may have up to 50 meV left. The size correction (after Kumagai and Oba) uses a static permittivity of 7.5 to 9.1 by axis. Of three sites it is on the one that is lowest at a charge of +1, by 0.00 and 0.03 eV in PBEsol. Its other charges were started only there, and on another site its levels may differ.", "This La has its usual valence at a charge of +1, so at −3 the last electrons may be trapped on the host's atoms beside it. Only the nearest neighbours are listed, so longer bonds may be left out. HSE06 often makes so wide a gap too narrow, by a few tenths of an eV or, in the widest, by over 2 eV, so levels may lie further from one edge or both than is given, and one just inside the true gap may be missed. The edges' error also passes into the formation energies of charged states, and of those with a shallow or localised carrier.", "The remaining notes are on the crystal's structure and ground state.", "The gap in r²SCAN+rVV10 is typically 20 to 30% too narrow, by our tests."], "caution": "Some of these results are doubtful; see the notes after them.", "structure": {"cell": {"a": 21.391, "b": 21.868, "c": 12.689}, "sites": [["Ba", "8a", 0, 0, 0.0034], ["Ba", "8a", 0, 0, 0.5], ["Ba", "16b", 0.001, 0.2482, 0.0019], ["Zn", "16b", 0.0723, 0.1253, 0.2143], ["Zn", "16b", 0.1115, 0.1246, 0.7501], ["Sn", "16b", 0.0701, 0.375, 0.2917], ["Sn", "16b", 0.1132, 0.3757, 0.752], ["S", "16b", 0.0277, 0.3759, 0.6327], ["S", "16b", 0.0327, 0.124, 0.8718], ["S", "16b", 0.0457, 0.1261, 0.3886], ["S", "16b", 0.0482, 0.3742, 0.1083], ["S", "16b", 0.1248, 0.4573, 0.3776], ["S", "16b", 0.1263, 0.4569, 0.8791], ["S", "16b", 0.125, 0.0431, 0.1294], ["S", "16b", 0.1245, 0.0432, 0.6266]], "relaxed_in": "r²SCAN+rVV10", "starting_structure": "a measured one from the Crystallography Open Database"}, "values": {"host_band_gap_eV": 3.42, "stable_charges": null, "transition_levels": [{"charges": "+1/0", "above_valence_band_eV": null, "below_conduction_band_eV": null}, {"charges": "0/-1", "above_valence_band_eV": null, "below_conduction_band_eV": null}], "formation_energy_with_fermi_level_at_valence_band_top_eV": {"+1": -1.26, "0": null, "-1": 3.73}, "formation_energy_with_fermi_level_in_mid_gap_eV": null, "growth_for_these_energies": {"favours_the_defect": "most", "chemical_potentials_from_elements_at_0_K_eV": {"La": -5.72, "Ba": -4.77}, "in_equilibrium_with": ["the phases into which the crystal would decompose, in its place", "solid BaSnS₃ from the Materials Project", "solid SnS from the Materials Project", "solid La₂SnS₅ from the Materials Project"]}, "unpaired_electrons": {"+1": 0, "0": 1, "-1": 0}}, "ground_state": {"method": "r²SCAN+rVV10", "program": "our DFT code", "energy_above_hull_meV_per_atom": 10, "magnetic_order": "none"}, "notes_on_the_results": {"notes": ["Aligned by the mean electrostatic potential, HSE06's valence-band top lies 0.41 eV below r²SCAN+rVV10's, and its conduction-band bottom 0.24 eV above r²SCAN+rVV10's, whose gap is 2.76 eV with the supercell's settings. These values leave out spin–orbit coupling, which narrows the ground state's gap by 0.02 eV. Unless it is said below, a deep level stays put while those edges move, so its depth changes by that edge's shift.", "At a charge of +1, it has 8 S at 3.06 to 3.13 Å, where Ba had 8 S at 3.23 to 3.26 Å. At a charge of −1, it has 8 S at 2.78 to 3.18 Å, where Ba had 8 S at 3.23 to 3.26 Å, and one S atom has moved 1.2 Å off its site. At a charge of −3, it has 8 S at 2.83 to 3.24 Å, where Ba had 8 S at 3.23 to 3.26 Å, and 2 S atoms have moved 0.9 to 1.1 Å off their sites. At a charge of 0 the defect has the localised electron. 31% of its orbital is on one Sn, with 50% in all on three S nearby. The Sn's 4 bonds to S, of 2.37 to 2.44 Å, lengthen by between 0.11 and 0.16 Å. The Sn moves 0.25 Å relative to those neighbours.", "These energies put the crystal 10 meV per atom above its competing phases of other formulas, which is within the functional's error, so it is taken as level with them, which narrows the chemical potentials' range or fixes them.", "The following capture's numbers are only for information, and aren't settled, since the energy of one of its two charges isn't. At a charge of 0 the defect can capture a hole from the valence-band top, which frees 2.40 eV. The atoms then move, by 4.8 amu^½ Å in mass-weighted distance, and give 0.83 eV to phonons, so the emission peaks at 1.57 eV. Of that relaxation, 0.14 eV is the correction for the cell's size, mostly for the ions' polarisation beyond it. The motion and its forces are only those within the cell. By the forces that set off that motion, the phonons' mean energy is 27 meV, and so the Huang–Rhys factor is 31. That makes the band 0.35 eV wide at half its height in the cold, and 0.51 eV at 300 K. The two states' parabolas cross 0.75 eV up, which is the classical barrier to capture without light. Any error in HSE06's gap passes into these energies.", "At a charge of −3 at least one starting structure didn't settle, or rearranged the whole cell, and is left out. Where La has a partly filled d or f shell, its levels are less sure, since r²SCAN misplaces such a shell.", "At a charge of 0 the electron is loosely trapped. In our tests such ones came out up to 1.1 eV deeper than in HSE06, so that charge's energy and levels aren't settled. At a charge of −3, but for the move of the conduction-band bottom to HSE06's, electrons are bound hardly more deeply than in the perfect crystal, if at all, and may lie on the host. So that charge isn't counted. That charge may be the lowest in mid-gap, so the energy there isn't settled. Whether a charge more negative than −1 is stable isn't known, since that turns on an energy that this method can't give.", "These numbers aren't settled, and are only for information. The charges that came out stable are +1, 0, −1 and −3. With the Fermi level at the valence-band top, the formation energy came out at 1.14 eV at a charge of 0, 6.79 eV at −2 and 9.65 eV at −3. A localised carrier's energy is from an orbital of the distorted cell without it, and moves with its band edge from r²SCAN to HSE06. Counted from the valence-band top, the runs put the level (+1/0) at 2.40 eV, the level (0/−1) at 2.59 eV and the level (−1/−3) at 2.96 eV. In mid-gap the formation energy came out at 0.45 eV.", "With the Fermi level less than 1.26 eV above the valence-band top its energy is below zero, so it would form until it had pushed the Fermi level back."], "on_the_method": {"known_error": "Twenty donors' levels were 0.15 eV from measured ones on average, but the seven deeper than 0.1 eV were 0.4 off and the worst 1.4; formation energies were 0.5 eV off for Schottky and Frenkel pairs, nearly all in halides, and a like calculation of neutral oxygen vacancies was 0.8 eV off."}}, "run_times": {"this_property": ["Our DFT code, r²SCAN single point, 2 runs (56 atoms): 15 s (2×2×2 k-mesh) and 43 s (3×3×3 k-mesh) on 16 vCPUs (AMD EPYC).", "Our DFT code, r²SCAN single point with band energies, 2 runs (56 atoms, 2×2×2 k-mesh): 27 s (bands at 4 k-points) and 60 s (bands at 35 k-points) on 16 vCPUs (AMD EPYC).", "Our DFT code, HSE06 single point with band energies (56 atoms, 4 k-points, bands at 1 k-point): 11 min on 32 vCPUs (Intel Xeon).", "Our DFT code, r²SCAN single point with band energies (56 atoms, 3×3×3 k-mesh, bands at 4 k-points): 83 s on 16 vCPUs (Intel Xeon).", "Our DFT code, r²SCAN DFPT Γ-point phonons, permittivity and Born charges with their ground state (56 atoms, 16 k-points, further k-points of its own for the field's response): 20 min on 16 vCPUs (Intel Xeon).", "pydefect, finite-size charge corrections, 29 runs: 2 to 3 s each on 4 vCPUs (AMD EPYC), summing to 66 s.", "Its runs, timed or not, include those on the perfect crystal, and any on an element, but not those behind its hull of competing phases."]}}